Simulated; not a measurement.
{"material": "amorphous Sc₀.₇Ca₀.₃O₁.₃₅ on Si", "family": "amorphous insulators on silicon, germanium and other cubic channels", "design": {"channel": "Si", "host": "Sc", "guest": "Ca", "share": 0.3, "nitrogen": 0}, "what": "one periodic stack of amorphous Sc₀.₇Ca₀.₃O₁.₃₅ and Si(001), with two interfaces", "formula": "Ca15Sc36O85Si88", "method": "A stack is periodic, with two abrupt interfaces on Si(001), and has no native oxide, interlayer, hydrogen or fixed charge. The insulator has just enough extra anions to take the electrons of the faces' cut bonds. The insulator was melted and quenched between the faces by the learned potential PET-MAD, with every mass set to 25 u, under restraints that keep the channel whole, its back bonds free of anions, the anions apart and the film unpolarised. Then r²SCAN relaxed it for up to about eight steps at one k-point, with the channel's inner planes held, and lined up the two sides by the potentials at their atoms. The insulator's edges are medians over 6 cells of the glass alone, which PET-MAD quenched and r²SCAN relaxed. They are from PBE0 with 1/ε∞ of exact exchange, in one snapshot of PET-MAD's zero-point and 300 K vibrations. The channel's edges are HSE06's at r²SCAN's lattice, with the valence edge raised as spin–orbit coupling raises r²SCAN's. The code is our DFT code, but for the channel's lattice and spin–orbit shift and the glass's ε∞, which are VASP's.", "check_against_measurements": {"summary": "This method failed its check, against internal photoemission from one group on 12 channels and photoemission from seven groups on silicon. Between channels, a change in the insulator's conduction edge over the channel's valence edge was 0.68 eV off (root mean square), where 0.5 was allowed and predicting no change gives 0.70. A change of insulator was 0.69 eV off for electrons, against 0.64, and 0.87 for holes, against 0.92. Without silica, both were about twice as far off as predicting no change. Against internal photoemission, the conduction edges of insulators other than silica lay 0.5 eV too low on silicon, on average, and 0.5 eV too high on germanium. Barriers for holes were 0.7 eV too high on average, and Al₂O₃'s and HfO₂'s on silicon 0.9 to 2.3 eV too high. Nine of the alloy channels weren't compared, SiGe among them. The channel's gap, which the barrier for electrons subtracts, is unchecked, as are the density, the permittivity and the bonds.", "properties": {}}, "caveats": ["The potential feels no long-range field, and it sets where the ions near the interface end up, and so the interface's dipole. Melting eight pairs again in r²SCAN moved their mean barriers by up to 0.7 eV, and the standard errors leave that out.", "A stack has a gap if r²SCAN gives it over 0.3 eV at its one k-point. The others are averaged in, and the mean is unsound if they are the majority.", "By our own rule, a cell is partly crystallised if its cations' strongest Bragg peak is over half a perfect crystal's. Glassy ones have 0.15 to 0.4 of it, and some lie between.", "The hybrid's gaps of these glasses can miss those of real films by about 2 eV either way. Silica's is 9.9 eV against a measured 8.9 (Afanas'ev and Stesmans, 2000)."], "against_photoemission": "This very pair wasn't compared. In the check's Sc₂O₃ on Si, the insulator's conduction edge over the channel's valence edge is 0.33 eV below one group's measured value, and the barrier for holes is 0.51 eV above what follows from that group's gap of the insulator. This design may miss by another amount.", "this_stack": {"electron_barrier_ev": 1.651, "hole_barrier_ev": 2.99, "r2scan_gap_at_one_k_point_ev": 1.22}, "mean_of_all_stacks": {"electron_barrier_ev": 1.693, "hole_barrier_ev": 2.948, "percent_with_a_gap": 100.0}, "partly_crystallised": false, "strongest_bragg_peak_of_the_cations": 0.382, "mean_atom_of_the_channel_faces": {"bonds_to_insulator_anions": 2.0, "bonds_to_insulator_cations": 0.0, "bonds_along_the_face": 0.0, "share_with_under_four_bonds": 0.0}, "largest_force_left_ev_angstrom": 0.166, "quench_ps": 14.1, "structure_from_learned_potential": {"lattice_angstrom": [[10.88, 0.0, 0.0], [0.0, 10.88, 0.0], [0.0, 0.0, 31.798]], "sites_fractional": [["Si", 0.029, 0.017, 0.4221], ["Si", 0.2325, 0.2242, 0.4325], ["Si", 0.9856, 0.4791, 0.4325], ["Si", 0.2709, 0.7835, 0.4281], ["Si", 0.4956, 0.9665, 0.4265], ["Si", 0.7873, 0.2615, 0.433], ["Si", 0.5248, 0.5227, 0.4292], ["Si", 0.7342, 0.7247, 0.4271], ["Si", 0.1298, 0.3726, 0.3886], ["Si", 0.383, 0.1229, 0.3894], ["Si", 0.137, 0.8792, 0.3809], ["Si", 0.3783, 0.629, 0.3871], ["Si", 0.6326, 0.3703, 0.3905], ["Si", 0.8807, 0.1269, 0.3839], ["Si", 0.6284, 0.8626, 0.3819], ["Si", 0.8811, 0.6191, 0.3869], ["Si", 0.0042, 0.2544, 0.3422], ["Si", 0.2593, 0.008, 0.3413], ["Si", 0.0018, 0.7494, 0.3431], ["Si", 0.251, 0.5012, 0.3445], ["Si", 0.5036, 0.2511, 0.3453], ["Si", 0.751, 0.0003, 0.3425], ["Si", 0.4976, 0.7467, 0.3405], ["Si", 0.7511, 0.4973, 0.3438], ["Si", 0.125, 0.125, 0.2994], ["Si", 0.375, 0.375, 0.2994], ["Si", 0.125, 0.625, 0.2994], ["Si", 0.375, 0.875, 0.2994], ["Si", 0.625, 0.125, 0.2994], ["Si", 0.875, 0.375, 0.2994], ["Si", 0.625, 0.625, 0.2994], ["Si", 0.875, 0.875, 0.2994], ["Si", 0.0, 0.0, 0.2566], ["Si", 0.25, 0.25, 0.2566], ["Si", 0.0, 0.5, 0.2566], ["Si", 0.25, 0.75, 0.2566], ["Si", 0.5, 0.0, 0.2566], ["Si", 0.75, 0.25, 0.2566], ["Si", 0.5, 0.5, 0.2566], ["Si", 0.75, 0.75, 0.2566], ["Si", 0.125, 0.375, 0.2138], ["Si", 0.375, 0.125, 0.2138], ["Si", 0.125, 0.875, 0.2138], ["Si", 0.375, 0.625, 0.2138], ["Si", 0.625, 0.375, 0.2138], ["Si", 0.875, 0.125, 0.2138], ["Si", 0.625, 0.875, 0.2138], ["Si", 0.875, 0.625, 0.2138], ["Si", 0.0, 0.25, 0.1711], ["Si", 0.25, 0.0, 0.1711], ["Si", 0.0, 0.75, 0.1711], ["Si", 0.25, 0.5, 0.1711], ["Si", 0.5, 0.25, 0.1711], ["Si", 0.75, 0.0, 0.1711], ["Si", 0.5, 0.75, 0.1711], ["Si", 0.75, 0.5, 0.1711], ["Si", 0.125, 0.125, 0.1283], ["Si", 0.375, 0.375, 0.1283], ["Si", 0.125, 0.625, 0.1283], ["Si", 0.375, 0.875, 0.1283], ["Si", 0.625, 0.125, 0.1283], ["Si", 0.875, 0.375, 0.1283], ["Si", 0.625, 0.625, 0.1283], ["Si", 0.875, 0.875, 0.1283], ["Si", 0.0017, 0.0014, 0.0844], ["Si", 0.2541, 0.2461, 0.0827], ["Si", 0.9969, 0.505, 0.0877], ["Si", 0.2492, 0.7529, 0.0868], ["Si", 0.4985, 0.0019, 0.0821], ["Si", 0.7475, 0.2547, 0.0861], ["Si", 0.5024, 0.4975, 0.0848], ["Si", 0.749, 0.753, 0.0837], ["Si", 0.121, 0.3807, 0.0468], ["Si", 0.382, 0.1298, 0.0336], ["Si", 0.1363, 0.8821, 0.0419], ["Si", 0.3725, 0.6245, 0.0459], ["Si", 0.6305, 0.379, 0.0399], ["Si", 0.8754, 0.134, 0.0443], ["Si", 0.6249, 0.8741, 0.0383], ["Si", 0.8842, 0.6334, 0.0425], ["Si", 0.9852, 0.278, 0.0026], ["Si", 0.2827, 0.97, 0.9922], ["Si", 0.0305, 0.7408, 0.9997], ["Si", 0.226, 0.5206, 0.0049], ["Si", 0.5334, 0.2445, 0.9908], ["Si", 0.7353, 0.0311, 0.0015], ["Si", 0.4795, 0.7499, 0.9991], ["Si", 0.782, 0.489, 0.0011], ["O", 0.0021, 0.604, 0.758], ["O", 0.3637, 0.8775, 0.5879], ["O", 0.1775, 0.4312, 0.5404], ["O", 0.6142, 0.8105, 0.6406], ["Sc", 0.106, 0.9157, 0.6833], ["O", 0.9062, 0.6591, 0.5306], ["Sc", 0.0046, 0.2586, 0.6115], ["O", 0.8855, 0.3835, 0.985], ["O", 0.3423, 0.3763, 0.8861], ["O", 0.0063, 0.8062, 0.9554], ["Ca", 0.594, 0.2341, 0.7699], ["O", 0.3628, 0.1391, 0.6435], ["O", 0.5277, 0.0278, 0.7403], ["O", 0.3911, 0.3573, 0.5764], ["Sc", 0.2367, 0.4937, 0.8504], ["Sc", 0.8065, 0.1908, 0.8362], ["Sc", 0.7494, 0.198, 0.6566], ["O", 0.06, 0.9144, 0.7486], ["Sc", 0.4942, 0.732, 0.5935], ["O", 0.6148, 0.0794, 0.6392], ["O", 0.1564, 0.172, 0.8838], ["O", 0.5049, 0.3112, 0.9461], ["Ca", 0.8529, 0.4618, 0.7418], ["O", 0.8876, 0.0409, 0.8732], ["O", 0.4048, 0.1183, 0.8557], ["Ca", 0.4757, 0.9664, 0.5277], ["O", 0.6282, 0.5841, 0.5864], ["Sc", 0.2633, 0.0116, 0.8702], ["O", 0.3629, 0.8642, 0.8455], ["O", 0.7927, 0.7921, 0.4681], ["O", 0.6178, 0.0954, 0.5583], ["O", 0.2805, 0.8516, 0.7003], ["Ca", 0.9761, 0.1653, 0.7335], ["O", 0.0775, 0.8512, 0.5379], ["O", 0.2861, 0.627, 0.8043], ["O", 0.6723, 0.8297, 0.8836], ["O", 0.6327, 0.6226, 0.4432], ["Sc", 0.7738, 0.7066, 0.5698], ["O", 0.2002, 0.3775, 0.8026], ["O", 0.7679, 0.3304, 0.7873], ["O", 0.5844, 0.9963, 0.4664], ["Sc", 0.503, 0.2487, 0.8789], ["Sc", 0.9411, 0.7735, 0.748], ["O", 0.055, 0.3565, 0.7274], ["O", 0.7356, 0.5926, 0.6969], ["Sc", 0.2047, 0.7717, 0.5753], ["O", 0.1183, 0.6149, 0.593], ["O", 0.9135, 0.3631, 0.5659], ["O", 0.7052, 0.073, 0.7993], ["O", 0.1048, 0.9018, 0.8737], ["Ca", 0.5653, 0.5256, 0.6622], ["Sc", 0.4224, 0.5079, 0.923], ["Ca", 0.5283, 0.4698, 0.5377], ["O", 0.3771, 0.8523, 0.9832], ["O", 0.092, 0.1039, 0.6758], ["O", 0.3667, 0.1202, 0.5573], ["O", 0.7694, 0.1828, 0.4766], ["Sc", 0.7785, 0.9807, 0.4786], ["Sc", 0.424, 0.6951, 0.8395], ["O", 0.0563, 0.2283, 0.9613], ["O", 0.2707, 0.2766, 0.4781], ["O", 0.6264, 0.3348, 0.6426], ["O", 0.7579, 0.8218, 0.7258], ["Sc", 0.1459, 0.4948, 0.7556], ["Sc", 0.6922, 0.9609, 0.5973], ["Ca", 0.2182, 0.2721, 0.6807], ["Ca", 0.2546, 0.8716, 0.7765], ["Ca", 0.9006, 0.4647, 0.9105], ["O", 0.6203, 0.8276, 0.5562], ["O", 0.2136, 0.5417, 0.6998], ["O", 0.851, 0.599, 0.6169], ["Ca", 0.0214, 0.0233, 0.9311], ["O", 0.1882, 0.7341, 0.4671], ["O", 0.7786, 0.136, 0.7137], ["O", 0.9641, 0.9435, 0.4605], ["O", 0.8774, 0.3431, 0.6504], ["O", 0.5522, 0.3395, 0.8283], ["Ca", 0.2594, 0.5338, 0.4856], ["O", 0.5153, 0.6651, 0.9586], ["O", 0.8462, 0.8531, 0.6052], ["O", 0.9752, 0.7698, 0.6831], ["O", 0.8382, 0.0026, 0.5346], ["O", 0.6299, 0.1281, 0.9834], ["O", 0.2316, 0.9894, 0.9446], ["Ca", 0.4684, 0.9747, 0.6758], ["Sc", 0.2625, 0.0427, 0.6032], ["Sc", 0.3329, 0.6712, 0.6915], ["O", 0.7924, 0.605, 0.8717], ["O", 0.2805, 0.4479, 0.9644], ["O", 0.4832, 0.621, 0.7198], ["Sc", 0.7961, 0.7435, 0.6631], ["O", 0.7496, 0.5514, 0.9565], ["Sc", 0.9804, 0.9694, 0.578], ["O", 0.1265, 0.1183, 0.4408], ["O", 0.8869, 0.8347, 0.8071], ["O", 0.7959, 0.3412, 0.8717], ["O", 0.0988, 0.4403, 0.8895], ["Sc", 0.7653, 0.4314, 0.6051], ["O", 0.1175, 0.1407, 0.5742], ["O", 0.6645, 0.3314, 0.5607], ["O", 0.8558, 0.1252, 0.6046], ["O", 0.3894, 0.6158, 0.6349], ["O", 0.8829, 0.3737, 0.4451], ["O", 0.4576, 0.4798, 0.4715], ["O", 0.1286, 0.9055, 0.617], ["Sc", 0.6648, 0.6627, 0.9145], ["Sc", 0.7507, 0.736, 0.8301], ["Sc", 0.0118, 0.5124, 0.5472], ["O", 0.1447, 0.3745, 0.6267], ["Sc", 0.2733, 0.5005, 0.5935], ["O", 0.5479, 0.5719, 0.8773], ["Ca", 0.1861, 0.7676, 0.9199], ["O", 0.3131, 0.6255, 0.8911], ["O", 0.7346, 0.5892, 0.7877], ["O", 0.349, 0.6369, 0.5527], ["Sc", 0.0026, 0.9695, 0.827], ["Sc", 0.5098, 0.2098, 0.5984], ["O", 0.9746, 0.1572, 0.8061], ["O", 0.191, 0.0428, 0.8107], ["Sc", 0.7001, 0.45, 0.8336], ["O", 0.5764, 0.7719, 0.802], ["Ca", 0.5398, 0.9757, 0.8313], ["Sc", 0.7398, 0.9916, 0.9035], ["Sc", 0.7023, 0.994, 0.7442], ["Sc", 0.0006, 0.7668, 0.4892], ["Sc", 0.6356, 0.6821, 0.7457], ["Ca", 0.0313, 0.5437, 0.6569], ["O", 0.6427, 0.1205, 0.8799], ["O", 0.3817, 0.8775, 0.4463], ["O", 0.1344, 0.6311, 0.9857], ["O", 0.8136, 0.9885, 0.9608], ["Sc", 0.14, 0.2155, 0.8235], ["Sc", 0.1874, 0.3165, 0.9216], ["Sc", 0.7716, 0.1936, 0.5444], ["Sc", 0.2527, 0.2577, 0.5413], ["O", 0.0387, 0.5391, 0.4759]]}, "structure_after_r2scan": {"lattice_angstrom": [[10.88, 0.0, 0.0], [0.0, 10.88, 0.0], [0.0, 0.0, 31.798]], "sites_fractional": [["Si", 0.0233, 0.0178, 0.4229], ["Si", 0.2246, 0.2254, 0.432], ["Si", 0.9739, 0.4812, 0.4316], ["Si", 0.2615, 0.7833, 0.4283], ["Si", 0.4866, 0.9657, 0.4256], ["Si", 0.7787, 0.2638, 0.4322], ["Si", 0.5139, 0.5257, 0.4286], ["Si", 0.7245, 0.7241, 0.4253], ["Si", 0.1235, 0.3746, 0.3892], ["Si", 0.3771, 0.1246, 0.3897], ["Si", 0.1307, 0.8809, 0.3811], ["Si", 0.3709, 0.6312, 0.3866], ["Si", 0.6248, 0.372, 0.3909], ["Si", 0.8759, 0.1285, 0.3844], ["Si", 0.6217, 0.8647, 0.3811], ["Si", 0.874, 0.6203, 0.3857], ["Si", 0.002, 0.2535, 0.3422], ["Si", 0.2568, 0.0067, 0.3413], ["Si", 0.9998, 0.7487, 0.3428], ["Si", 0.248, 0.4998, 0.3442], ["Si", 0.501, 0.2499, 0.345], ["Si", 0.7495, 0.9999, 0.3424], ["Si", 0.4941, 0.7449, 0.34], ["Si", 0.7469, 0.4948, 0.3434], ["Si", 0.125, 0.125, 0.2994], ["Si", 0.375, 0.375, 0.2994], ["Si", 0.125, 0.625, 0.2994], ["Si", 0.375, 0.875, 0.2994], ["Si", 0.625, 0.125, 0.2994], ["Si", 0.875, 0.375, 0.2994], ["Si", 0.625, 0.625, 0.2994], ["Si", 0.875, 0.875, 0.2994], ["Si", 0.0, 0.0, 0.2566], ["Si", 0.25, 0.25, 0.2566], ["Si", 0.0, 0.5, 0.2566], ["Si", 0.25, 0.75, 0.2566], ["Si", 0.5, 0.0, 0.2566], ["Si", 0.75, 0.25, 0.2566], ["Si", 0.5, 0.5, 0.2566], ["Si", 0.75, 0.75, 0.2566], ["Si", 0.125, 0.375, 0.2138], ["Si", 0.375, 0.125, 0.2138], ["Si", 0.125, 0.875, 0.2138], ["Si", 0.375, 0.625, 0.2138], ["Si", 0.625, 0.375, 0.2138], ["Si", 0.875, 0.125, 0.2138], ["Si", 0.625, 0.875, 0.2138], ["Si", 0.875, 0.625, 0.2138], ["Si", 0.0, 0.25, 0.1711], ["Si", 0.25, 0.0, 0.1711], ["Si", 0.0, 0.75, 0.1711], ["Si", 0.25, 0.5, 0.1711], ["Si", 0.5, 0.25, 0.1711], ["Si", 0.75, 0.0, 0.1711], ["Si", 0.5, 0.75, 0.1711], ["Si", 0.75, 0.5, 0.1711], ["Si", 0.125, 0.125, 0.1283], ["Si", 0.375, 0.375, 0.1283], ["Si", 0.125, 0.625, 0.1283], ["Si", 0.375, 0.875, 0.1283], ["Si", 0.625, 0.125, 0.1283], ["Si", 0.875, 0.375, 0.1283], ["Si", 0.625, 0.625, 0.1283], ["Si", 0.875, 0.875, 0.1283], ["Si", 0.0028, 0.9992, 0.0847], ["Si", 0.2544, 0.2443, 0.083], ["Si", 0.9972, 0.5036, 0.0877], ["Si", 0.2496, 0.7511, 0.0866], ["Si", 0.4979, 0.9992, 0.0818], ["Si", 0.7477, 0.2534, 0.0865], ["Si", 0.5023, 0.4966, 0.085], ["Si", 0.7494, 0.7514, 0.084], ["Si", 0.1193, 0.3759, 0.0472], ["Si", 0.377, 0.1242, 0.0331], ["Si", 0.1324, 0.8765, 0.0415], ["Si", 0.3699, 0.6192, 0.0454], ["Si", 0.6275, 0.3751, 0.0402], ["Si", 0.8743, 0.1295, 0.0453], ["Si", 0.6231, 0.8685, 0.0382], ["Si", 0.8806, 0.6284, 0.0425], ["Si", 0.9824, 0.2721, 0.0037], ["Si", 0.2769, 0.9616, 0.9917], ["Si", 0.026, 0.7341, 1.0], ["Si", 0.2217, 0.5151, 0.0047], ["Si", 0.5301, 0.237, 0.9928], ["Si", 0.7341, 0.0268, 0.0028], ["Si", 0.4758, 0.7445, 0.9988], ["Si", 0.7793, 0.4822, 0.0015], ["O", 0.9753, 0.5906, 0.7568], ["O", 0.3325, 0.8678, 0.5865], ["O", 0.1455, 0.4232, 0.5392], ["O", 0.5816, 0.7994, 0.6395], ["Sc", 0.0769, 0.9063, 0.6843], ["O", 0.8759, 0.6544, 0.5298], ["Sc", 0.9667, 0.2548, 0.6084], ["O", 0.8831, 0.377, 0.9855], ["O", 0.3347, 0.3618, 0.8861], ["O", 0.9964, 0.796, 0.9553], ["Ca", 0.5784, 0.2249, 0.7692], ["O", 0.3251, 0.129, 0.6411], ["O", 0.477, 0.9989, 0.7393], ["O", 0.3559, 0.3464, 0.5755], ["Sc", 0.2274, 0.4728, 0.8488], ["Sc", 0.7829, 0.1679, 0.8368], ["Sc", 0.7107, 0.1901, 0.6558], ["O", 0.0493, 0.8929, 0.7516], ["Sc", 0.4604, 0.7216, 0.5912], ["O", 0.5771, 0.0708, 0.6374], ["O", 0.1402, 0.1587, 0.8845], ["O", 0.4982, 0.3002, 0.9475], ["Ca", 0.825, 0.4544, 0.7399], ["O", 0.8751, 0.0226, 0.8719], ["O", 0.3987, 0.0973, 0.8642], ["Ca", 0.4488, 0.9577, 0.524], ["O", 0.5953, 0.5741, 0.585], ["Sc", 0.2475, 0.0012, 0.8694], ["O", 0.3431, 0.8531, 0.841], ["O", 0.7844, 0.7923, 0.466], ["O", 0.5837, 0.086, 0.5568], ["O", 0.2549, 0.8448, 0.6959], ["Ca", 0.9263, 0.1667, 0.7347], ["O", 0.0466, 0.8414, 0.5383], ["O", 0.2786, 0.5959, 0.803], ["O", 0.6617, 0.8147, 0.8839], ["O", 0.623, 0.6244, 0.4425], ["Sc", 0.7423, 0.6989, 0.569], ["O", 0.1733, 0.3601, 0.8014], ["O", 0.7544, 0.3146, 0.7849], ["O", 0.5741, 0.994, 0.4661], ["Sc", 0.4964, 0.2331, 0.8826], ["Sc", 0.9209, 0.7618, 0.7482], ["O", 0.0217, 0.3484, 0.7258], ["O", 0.7083, 0.5848, 0.6961], ["Sc", 0.1708, 0.7638, 0.5763], ["O", 0.0853, 0.6056, 0.5926], ["O", 0.8792, 0.3626, 0.5651], ["O", 0.6711, 0.0589, 0.7978], ["O", 0.091, 0.8898, 0.8724], ["Ca", 0.5363, 0.5258, 0.6608], ["Sc", 0.4099, 0.5006, 0.9218], ["Ca", 0.4963, 0.4575, 0.5373], ["O", 0.3778, 0.8503, 0.9829], ["O", 0.0513, 0.0899, 0.6811], ["O", 0.3343, 0.1101, 0.5545], ["O", 0.7537, 0.1842, 0.4755], ["Sc", 0.7679, 0.9817, 0.4748], ["Sc", 0.4036, 0.6819, 0.8371], ["O", 0.0512, 0.219, 0.9623], ["O", 0.2608, 0.2808, 0.4777], ["O", 0.5891, 0.3287, 0.6427], ["O", 0.7305, 0.8136, 0.7253], ["Sc", 0.1184, 0.4804, 0.7548], ["Sc", 0.6578, 0.9522, 0.5959], ["Ca", 0.1757, 0.2564, 0.6802], ["Ca", 0.2692, 0.9033, 0.7696], ["Ca", 0.8908, 0.4483, 0.9097], ["O", 0.5879, 0.8183, 0.5553], ["O", 0.184, 0.5305, 0.6988], ["O", 0.8163, 0.593, 0.6168], ["Ca", 0.0132, 0.0154, 0.9302], ["O", 0.1771, 0.7346, 0.4671], ["O", 0.7262, 0.1264, 0.7137], ["O", 0.9565, 0.9438, 0.461], ["O", 0.8406, 0.3329, 0.6495], ["O", 0.5468, 0.3161, 0.8303], ["Ca", 0.2406, 0.5337, 0.4863], ["O", 0.5068, 0.6585, 0.9576], ["O", 0.8132, 0.8471, 0.6043], ["O", 0.9466, 0.7626, 0.6829], ["O", 0.81, 0.9974, 0.5329], ["O", 0.6301, 0.1244, 0.9844], ["O", 0.2217, 0.9761, 0.9441], ["Ca", 0.4321, 0.9584, 0.6715], ["Sc", 0.2302, 0.0331, 0.5998], ["Sc", 0.3016, 0.6624, 0.6912], ["O", 0.7796, 0.5862, 0.8705], ["O", 0.2715, 0.441, 0.9637], ["O", 0.4562, 0.6199, 0.7182], ["Sc", 0.767, 0.7379, 0.6629], ["O", 0.7443, 0.541, 0.9564], ["Sc", 0.9481, 0.9621, 0.5772], ["O", 0.1212, 0.1179, 0.4425], ["O", 0.8657, 0.8194, 0.8067], ["O", 0.7907, 0.3234, 0.8699], ["O", 0.0888, 0.4212, 0.8885], ["Sc", 0.7302, 0.4245, 0.6048], ["O", 0.0821, 0.1329, 0.5737], ["O", 0.6301, 0.3199, 0.5613], ["O", 0.819, 0.1188, 0.603], ["O", 0.3554, 0.6073, 0.634], ["O", 0.8748, 0.3743, 0.4459], ["O", 0.442, 0.4875, 0.4708], ["O", 0.0964, 0.8992, 0.6167], ["Sc", 0.6546, 0.647, 0.9141], ["Sc", 0.7316, 0.7191, 0.8295], ["Sc", 0.9816, 0.5082, 0.5454], ["O", 0.1076, 0.3659, 0.6261], ["Sc", 0.2395, 0.4899, 0.5934], ["O", 0.5352, 0.5601, 0.8763], ["Ca", 0.1699, 0.7547, 0.9176], ["O", 0.2987, 0.6129, 0.8891], ["O", 0.7087, 0.5732, 0.7869], ["O", 0.3179, 0.6241, 0.5523], ["Sc", 0.991, 0.9496, 0.8238], ["Sc", 0.4751, 0.1994, 0.5969], ["O", 0.9488, 0.1344, 0.8046], ["O", 0.1792, 0.0445, 0.8103], ["Sc", 0.69, 0.433, 0.8331], ["O", 0.5605, 0.7631, 0.8016], ["Ca", 0.5294, 0.9563, 0.8384], ["Sc", 0.7349, 0.9736, 0.9052], ["Sc", 0.6548, 0.9769, 0.7436], ["Sc", 0.9779, 0.7592, 0.4874], ["Sc", 0.6106, 0.6722, 0.7454], ["Ca", 0.9995, 0.5342, 0.657], ["O", 0.6392, 0.1042, 0.8816], ["O", 0.3727, 0.878, 0.4466], ["O", 0.1312, 0.6262, 0.9856], ["O", 0.8118, 0.9842, 0.9618], ["Sc", 0.1069, 0.2058, 0.8252], ["Sc", 0.1805, 0.3027, 0.9221], ["Sc", 0.7368, 0.1836, 0.5429], ["Sc", 0.2221, 0.2507, 0.5391], ["O", 0.0198, 0.5481, 0.4752]]}, "definitions": "The barrier for holes is the channel's valence edge less the insulator's, and that for electrons is the insulator's conduction edge less the channel's. By our own rule, the glass's valence edge passes over one filled level for every 20 anions, which in oxides usually puts it 0.2 to 0.7 eV under the highest, and with nitrogen can put it further. Its conduction edge passes over up to as many empty levels that are spread over fewer than ten atoms.", "run_times": ["r²SCAN and HSE06 on the channel's crystal in our DFT code (8 atoms): 26 s on 16 vCPUs (Intel Xeon).", "melt, quench and vibrations of the glass with PET-MAD, 6 runs (108 atoms): 1,575 to 2,418 s each on 4 vCPUs (AMD EPYC, Intel Xeon).", "r²SCAN relaxation of the glass in our DFT code, 6 runs (108 atoms): 128 to 762 s each on 16 vCPUs (AMD EPYC, Intel Xeon).", "levels of the glass in our DFT code, once with HSE06 and twice with dielectric-dependent PBE0, 6 runs (108 atoms): 433 to 566 s each on 16 vCPUs (AMD EPYC, Intel Xeon).", "melt and quench of the insulator on the channel with PET-MAD, 10 runs (224 atoms): 465 to 1,278 s each on 16 vCPUs (AMD EPYC, Intel Xeon).", "r²SCAN relaxation of the stack in our DFT code, 10 runs (224 atoms): 118 to 238 s each on 16 vCPUs (AMD EPYC, Intel Xeon)."]}